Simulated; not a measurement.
{"formula": "CaYCo4Ge4", "space_group": "P4/mmm", "property": "optical response and colour of a metal", "method": {"name": "r²SCAN", "program": "dft", "known_error": "In our tests on 21 metals, its reflectance near 633 nm missed the measured one by 4 percentage points in the median, but by 19 to 28 in copper, TiN and AuAl₂, and in an earlier test by 38 in VN."}, "notes": ["The spectrum is that of independent particles, without local fields or spin–orbit coupling. The free electrons' damping isn't calculated, but taken as 0.1 eV. The transitions between bands are smeared by 0.1 eV, and their lifetimes, which would smooth peaks and dips, are left out.", "A reflectance is a flat surface's at normal incidence, and the colour is that of its mirror reflection in daylight. They and ε are means over polarisations. The film is free-standing and has that mean ε, and the sunlight is AM1.5G. The sphere is far smaller than the wavelength, and a value for a range is a mean over photon energy. The dip is the lowest clear local minimum from 390 to 750 nm, and its place is only rough.", "These are the figures of the magnetic order that is given, and can change much with that order. The plasma energy and colour can be far off if the moments are false.", "The lowest plasmon is taken as the first energy at which ε₁ rises through zero with an ε₂ under 2, or under 5 if that zero is sharp. The strongest peak of energy loss can lie far higher. Over 8 eV ε₁ often grazes zero, so the plasmon can be many eV wide, and another zero could have counted. Its energy hasn't been tested against measurement.", "The remaining notes are on the crystal's structure and ground state.", "r²SCAN puts the magnetic metals Cr, Fe and Co too low in energy beside many of their compounds, so one that has been made can seem unstable, most of all where that element is among its competing phases."], "caution": "The crystal's structure or ground state is in some doubt; see the notes after the results.", "values": {"unscreened_plasma_energy_of_free_electrons_eV": 3.23, "polarisation_of_plasmon_and_onset": "none, as they are those of the mean ε", "lowest_plasmon_eV": 16.62, "interband_onset_eV": null, "reflectance_percent": {"450 nm": 46, "550 nm": 41, "633 nm": 44, "650 nm": 46}, "permittivity_at_633_nm": {"ε1": 1.2, "ε2": 13}, "dip_in_reflectance": {"wavelength_nm": 550, "reflectance_percent": 41}, "interband_ε2": {"0.5 eV": 43, "0.75 eV": 29, "1 eV": 32, "1.25 eV": 27, "1.5 eV": 19, "2 eV": 12, "3 eV": 12, "5 eV": 7.4}, "colour_CIELAB": {"L*": 71, "a*": 2, "b*": -3, "C*": 4}, "sunlight_absorbed_by_an_opaque_piece_percent": 48, "daylight_through_a_10_nm_film_percent": 34, "width_of_hyperbolic_range_eV": 0.0, "absorption_of_a_small_sphere_in_water_um2_per_um3": {"400 to 700 nm": 17, "700 to 1350 nm": 6.7}, "mean_interband_ε2_from_800_to_2500_nm": 29}, "structure": {"cell": {"a": 3.957, "c": 10.155}, "sites": [["Ca", "1a", 0, 0, 0], ["Y", "1d", 0.5, 0.5, 0.5], ["Co", "4i", 0, 0.5, 0.2535], ["Ge", "2g", 0, 0, 0.3728], ["Ge", "2h", 0.5, 0.5, 0.1316]], "relaxed_in": "r²SCAN", "starting_structure": "a guess, made by putting other elements into a structure that a learned potential had relaxed, and scaling its cell"}, "ground_state": {"method": "r²SCAN", "program": "dft", "energy_above_hull_meV_per_atom": 6, "magnetic_order": "antiferromagnetic"}, "notes_on_the_results": {"notes": ["The mean ε₁ first rises through zero at 0.76 eV, but with an ε₂ of 31 that is too damped to count as a plasmon. The lowest zero that is sharp, or has little loss, is the plasmon at 16.62 eV.", "The mean ε₂ of the transitions between bands is already over 1 at 0.3 eV, the lowest energy that is looked at, so no onset is given. A clear window, in which it stays under 1 just above the plasmon, is looked for only where the plasmon lies under 5 eV.", "At 633 nm, depending on the polarisation, it reflects 46% across c and 42% along c, a contrast of 4 points.", "The absorption of a small sphere of it in water has no strong, clear peak between 0.5 and 5 eV, but rises to 48 μm² per μm³ by 5 eV. The sphere's plasmon needs ε₁ near −3.5 and a small ε₂.", "From 3.67 eV to 4.41 eV, ε₁ is negative for one polarisation and positive for another, and that is the widest of several such stretches. But to count as hyperbolic it has to be larger in size than ε₂ in both, and no such range is 0.05 eV wide. Within that stretch it comes nearest at 4.20 eV, where ε is 0.89 + 7.5i across c and −1.0 + 8.8i along c.", "The remaining notes are on the crystal's structure and ground state.", "DFT often gives a metal weak moments that the real one lacks, so this one's may not be real."]}, "run_times": {"this_property": ["r²SCAN single point with independent-particle optics (10 atoms, 588 k-points, 147-point k-mesh for the optics, 153 bands, k·p interpolation between the k-points, spin-polarised): 96 s on 16 vCPUs (Intel Xeon)."]}}